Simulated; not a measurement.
{"formula": "K3Sr2AmO6", "space_group": "C2/m", "property": "refractive index and optical absorption", "method": {"name": "r²SCAN by independent particles, moved to HSE06's gap, without excitons, local fields, phonons or spin–orbit coupling", "program": "dft", "known_error": "We have no test on magnets, and in our tests on 54 other crystals with direct gaps over 1.2 eV, it missed the refractive index measured below the gap by 3% on average."}, "notes": ["Spin–orbit coupling, which is left out, splits a partly filled f shell, and may change the gap and this spectrum markedly.", "The onsets share the error of HSE06's gap. We have no test on such magnets, and in our tests on four magnetic dioxides of actinides HSE06 missed the measured gap by 0.3 eV on average.", "Coordinates of k are in the reciprocal axes of the conventional cell.", "The remaining notes are on the crystal's structure and ground state.", "Nearly all the compounds of Am from which the hull is built are copies of like elements' compounds, so a missing competing phase is likelier than usual.", "A partly filled 5f shell has several states in r²SCAN, and a calculation can end in one that is up to 0.1 eV per atom above the lowest, with another gap and another ranking of the magnetic orders. In our tests against measurement, r²SCAN bound trivalent americium too weakly, by about 0.8 eV for each Am atom, and tetravalent by 0.4. So it can make americium divalent where it really isn't.", "r²SCAN puts the filled 5f levels of americium too high and the empty ones too low, so the real gap may be much wider than r²SCAN's, as it was by 1.5 to 2 eV in our tests of three dioxides.", "With spin–orbit coupling a gap in r²SCAN is usually too narrow, so it needn't be nearer the real one than the gap without.", "r²SCAN can choose the wrong magnetic order, or give one to a crystal that really has none."], "caution": "Some of these results are doubtful; see the notes after them.", "values": {"refractive_index_at_long_wavelengths": 1.85, "electronic_permittivity": 3.41, "refractive_index_at_589_nm": 1.9, "refractive_index_at_589_nm_by_polarisation": {"perpendicular to the ab plane": 1.85, "along a": 1.92, "along b": 1.92}, "birefringence_at_long_wavelengths": 0.063, "birefringence_at_589_nm": 0.075, "abbe_number": 20, "onset_of_direct_absorption_at_1_per_μm_eV": 2.91, "onset_above_band_gap_eV": 0.07, "onset_of_direct_absorption_at_10_per_μm_eV": 4.27, "direct_absorption_at_589_nm_per_μm": 0, "efficiency_of_an_ideal_solar_cell_0.5_μm_thick_by_direct_absorption_percent": 3.9}, "structure": {"cell": {"a": 6.253, "b": 10.818, "c": 6.52, "beta": 108.81}, "sites": [["K", "2a", 0, 0, 0], ["K", "4g", 0, 0.3335, 0], ["Sr", "4h", 0, 0.1667, 0.5], ["Am", "2d", 0, 0.5, 0.5], ["O", "4i", 0.2751, 0, 0.6924], ["O", "8j", 0.2103, 0.3547, 0.6944]], "relaxed_in": "r²SCAN", "starting_structure": "a guess, made by putting other elements into another crystal's structure, with its cell estimated from like compounds, by learned potentials and a fit to DFT's volumes"}, "ground_state": {"method": "r²SCAN", "program": "dft", "energy_above_hull_meV_per_atom": 0, "magnetic_order": "ferromagnetic", "kind_of_order_is_decided_in_this_method": false}, "notes_on_the_results": {"notes": ["Every transition is moved up by 1.49 eV, which makes the least direct gap 2.86 eV, as in HSE06. That is also its band gap, to within 0.02 eV.", "The transition across r²SCAN's least direct gap, at the zone-boundary point k = (0, 1, 0), is forbidden or nearly so: its Kane energy 2|p|²/m is under 0.01 eV. The first transition at that point whose mean Kane energy is 1 eV or more lies 2.61 eV higher.", "Some polarisation reaches 1 per μm at 2.90 eV, and at 3.10 eV all of them do, a spread of 0.20 eV. The first polarisation lies along b and the last along c, 90° apart.", "Up to 10 eV, the mean ε₂, smoothed by 0.1 eV, has peaks of 0.22 at 3.1 eV, 1.1 at 4.3 eV, 6.0 at 5.7 eV and 3.2 at 7.7 eV.", "Sunlight (AM1.5G) offers 2.7 mA/cm² above the band gap of 2.85 eV, of which a film 500 nm thick on a mirror, with no reflection at its front, absorbs 1.7. With only the radiative loss of a perfect absorber with that gap, a film's efficiency would be 3.9%. That is as uncertain as the absorption near the edge.", "The shift exceeds the gap that it corrects, so the strength of the absorption near the edge is uncertain. Where that absorption is strong, the index is uncertain too, even at long wavelengths. In a magnet one shift for all transitions is crude, and those within an ion's own shell, which colour many such crystals, are missing. With Am, spin–orbit coupling could lower the edge by anything from almost nothing to about 1.2 eV, and no value from this spectrum is corrected for that. If p, d or f levels of Am form a band edge, spin–orbit coupling mixes them, which can brighten a weak or forbidden transition, though not one that parity forbids, and can shrink the spread between polarisations. r²SCAN misplaces the f levels of Am, so the transitions from or to them are unreliable.", "The remaining notes are on the crystal's structure and ground state.", "The ground state's moments on americium are the spins alone, without the orbital moments that spin–orbit coupling brings. The real moments on americium, and their order, may be quite different, or they may vanish.", "The magnetic order is undecided, since the lowest states are too close to rank with confidence.", "The gap depends on the order: in r²SCAN and on the same k-points, another state, with opposed spins and no net moment, has a gap that is 0.08 eV wider."]}, "run_times": {"this_property": ["HSE06 single point with band energies, 2 runs (12 atoms, 36 k-points, bands at 4 k-points, spin-polarised): 2.6 to 3.5 min each on 16 vCPUs (Intel Xeon).", "PBEsol+U single point, 2 runs (12 atoms, 18 k-points, spin-polarised): 19 s each on 4 vCPUs (Intel Xeon).", "PBEsol+U search for the lowest filling of the orbitals (12 atoms, 18 k-points, spin-polarised, light settings): 93 s on 4 vCPUs (Intel Xeon).", "r²SCAN single point with independent-particle optics, 2 runs (12 atoms, 192 k-points, spin-polarised): 2.0 min (1 k-point for the optics, 39 empty bands) and 6.1 min (65 empty bands, k·p interpolation between the k-points) on 16 vCPUs (Intel Xeon).", "Together these used 3.9 vCPU-hours."]}}